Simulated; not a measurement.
{"formula": "BaCe2FeS5", "space_group": "I4/mcm", "property": "electric field gradients and quadrupole couplings", "method": {"name": "r²SCAN", "program": "dft", "known_error": "In our tests on 74 crystals, none a known magnet or with a U, 83 quadrupole couplings lay typically 10% from the measured ones, but small ones can be far off, and in four salts with nearly degenerate d orbitals Fe's Mössbauer splittings were mostly 1.6 to 3 times too large."}, "notes": ["The gradients are for atoms at rest. Vzz is the tensor's principal value of largest size. A coupling is the size of eQVzz/h, for the isotope's tabulated quadrupole moment Q (Stone, IAEA, INDC(NDS)-0833, 2021). A site's number counts its element's sites in the structure's order.", "Spin–orbit coupling is left out, which can move the gradients at and beside Ce. In our tests it moved some heavy elements' by next to nothing, and Bi's in Bi₂Se₃ by over half.", "The remaining notes are on the crystal's structure and ground state.", "r²SCAN leaves the 4f electron of trivalent Ce at the Fermi level, which can make an insulator a metal. A partly filled 4f shell has several states in r²SCAN, and a calculation can end in one that is up to 0.1 eV per atom above the lowest.", "Beside the open 4f shell of trivalent Ce, Eu or Yb, the gap in r²SCAN usually opens at the 4f levels, and was 4 to 8 times too narrow in our tests on five oxides.", "r²SCAN can choose the wrong magnetic order, or give one to a crystal that really has none."], "caution": "The crystal's structure or ground state is in some doubt; see the notes after the results.", "structure": {"cell": {"a": 7.925, "c": 13.558}, "sites": [["Ba", "4a", 0, 0, 0.25], ["Ce", "8h", 0.1622, 0.6622, 0], ["Fe", "4b", 0, 0.5, 0.25], ["S", "4c", 0, 0, 0], ["S", "16l", 0.149, 0.649, 0.3638]], "relaxed_in": "r²SCAN", "starting_structure": "a calculated one from the Materials Project"}, "values": {"sites": {"Ba": {"Vzz_1e21_V_per_m2": -3.47, "asymmetry": 0.05, "isotope": "137Ba", "quadrupole_coupling_size_MHz": 19.8, "highest_NQR_line_MHz": 9.92}, "Ce": {"Vzz_1e21_V_per_m2": null}, "Fe": {"Vzz_1e21_V_per_m2": 11.1, "asymmetry": 0.28}, "S1": {"Vzz_1e21_V_per_m2": -1.98, "asymmetry": 0.07, "Vzz_axis": "along c", "isotope": "33S", "quadrupole_coupling_size_MHz": 3.32, "highest_NQR_line_MHz": 1.66}, "S2": {"Vzz_1e21_V_per_m2": 1.51, "asymmetry": 0.41, "isotope": "33S", "quadrupole_coupling_size_MHz": 2.54, "highest_NQR_line_MHz": 1.3}}}, "ground_state": {"method": "r²SCAN", "program": "dft", "energy_above_hull_meV_per_atom": 6, "magnetic_order": "ferromagnetic", "kind_of_order_is_decided_in_this_method": false}, "notes_on_the_results": {"notes": ["In 10²¹ V/m², Vzz comes out as +4.58 (asymmetry 0.17) at Ce. That isn't given as a value, since the f shell may be partly filled, and this calculation can't be relied on for which of its orbitals are filled.", "By Löwdin's projections, S1's p orbital along the axis of Vzz holds 1.64 electrons, and the two across it 1.56 each on average; S2's p orbital along the axis of Vzz holds 1.57 electrons, and the two across it 1.61 each on average. These counts move charge from anions to cations, so they compare only between sites with like neighbours, and to about 0.03 electron. In our tests an imbalance of under 0.2 electron followed the gradient poorly.", "The gradients are those of the magnetic state, whose order, uneven filling of the orbitals or slight distortion can give a site a gradient or an asymmetry that the structure's symmetry forbids. Where it makes a site's atoms differ, the largest is given. Vzz runs from +1.31 to +1.51 at S2 and from +4.25 to +4.58 at Ce. An NQR line leaves out the hyperfine field of that order, which would split it.", "The remaining notes are on the crystal's structure and ground state.", "The magnetic order is undecided, since an order that lay near or below parallel spins in rougher runs has no final run on this structure.", "A distortion to a lower symmetry shifts atoms by up to 0.05 Å, which is averaged out in the structure that is given."]}, "run_times": {"this_property": ["r²SCAN single point with electric field gradients (18 atoms, 128 k-points, spin-polarised): 12 min on 16 vCPUs (AMD EPYC).", "r²SCAN single point (18 atoms, 128 k-points, spin-polarised): 11 min on 16 vCPUs (AMD EPYC).", "Together these used 6.1 vCPU-hours."]}}